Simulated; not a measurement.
{"formula": "LaRh3Si2", "space_group": "Imma", "property": "surface energy and work function", "of": {"face": "(1 0 1)", "terminations": ["Rh, with 2 Si at 0.87 Å beneath it as cut", "2 Si, with LaRh2 at 0.39 Å beneath it as cut"]}, "method": {"name": "r²SCAN on a slab", "program": "our DFT code", "known_error": "In our r²SCAN tests, work functions were 0.2 eV too low on average and up to 0.7 (37 faces of 16 crystals), and five elements' mean surface energies within 21% of measurement; compounds' are untested."}, "notes": ["The surface stress is rough: in our test on one face of a metal, it went from 0.8 to 1.9 N/m with the mesh and the thickness.", "The cut breaks 17.9 La–Rh (3.14 to 3.58 Å), 13.5 Rh–Si (2.43 to 2.48 Å), 9.0 La–Si (3.22 Å), 9.0 Rh–Rh (2.84 to 2.85 Å) and 2.2 La–La (3.60 Å) bonds per nm², for the two new faces together.", "The slab's two sides differ, so its energy and stress are their means, and any pair of numbers is in the order of the terminations.", "The slab is bare and stoichiometric. A learned potential (PET-OMat) chose its cut and starting positions, from which r²SCAN relaxed it, with its middle held. A reconstruction may have been missed, and no other thickness was tried."], "values": {"mean_surface_energy_J_per_m2": 1.68, "work_function_eV": [4.25, 4.13], "mean_tensile_surface_stress_averaged_over_directions_N_per_m": 2.0, "outer_atoms_move_out_from_slab_middle_A": [{"Rh": -0.29}, {"Si": -0.05}]}, "structure": {"cell": {"a": 7.143, "b": 9.804, "c": 5.628}, "sites": [["La", "4e", 0, 0.25, 0.7096], ["Rh", "4c", 0.25, 0.25, 0.25], ["Rh", "8f", 0.2837, 0, 0], ["Si", "8h", 0, 0.0776, 0.1975]], "relaxed_in": "r²SCAN", "starting_structure": "a calculated one from the Materials Project", "slab": {"atoms": 36, "thickness_A": 13.3, "surface_cell": {"a": 6.69, "b": 6.69, "gamma": 94.3}}}, "ground_state": {"method": "r²SCAN", "program": "our DFT code", "energy_above_hull_meV_per_atom": 0, "magnetic_order": "none"}, "notes_on_the_results": {"notes": ["Another cut of this face gives 1.68 J/m².", "The remaining notes are on the crystal's structure and ground state.", "An estimate puts this formula's other structure higher. It rests on a stored DFT result in ABINIT's r²SCAN, shifted by a fit to the scale of our DFT code's r²SCAN. Only the shift depends on a structure that a learned potential relaxed."]}, "run_times": {"this_property": ["The learned potential PET-OMat, first guess at the structure, which DFT may not use (12 atoms): 7 s on 4 vCPUs (Intel Xeon).", "The learned potential PET-OMat, screening and relaxations of candidate slabs, 3 runs (at most 112 atoms): from 46 s (1 face) to 3.4 min (12 faces) on 16 vCPUs, summing to 5.1 min.", "Our DFT code, r²SCAN relaxation in a fixed cell, 6 runs (cell with vacuum): from 55 s (36 atoms, 42 k-points, 6 steps) to 2.5 min (72 atoms, 16 k-points, 6 steps) on 16 vCPUs (AMD EPYC), summing to 8.3 min.", "Our DFT code, r²SCAN single point, 11 runs: from 24 s (12 atoms, 1,215 k-points) to 1.9 min (72 atoms, 36 k-points, cell with vacuum) on 16 vCPUs (AMD EPYC), summing to 12 min.", "Together these used 6.8 vCPU-hours.", "These runs were for 6 cuts of its faces together."]}}